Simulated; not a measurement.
{"formula": "Y2Pd4Pt2B", "space_group": "I4/mmm", "property": "electric field gradients and quadrupole couplings", "method": {"name": "r²SCAN", "program": "our DFT code", "known_error": "These runs use's own PAW data, which differ from the ground state's."}, "notes": ["The gradients are for atoms at rest. Vzz is the tensor's principal value of largest size. A coupling is the size of eQVzz/h, for the isotope's tabulated quadrupole moment Q (Stone, IAEA, INDC(NDS)-0833, 2021).", "Spin–orbit coupling is left out, which can move the gradients at and beside Pt. In our tests it moved some heavy elements' by next to nothing, and Bi's in Bi₂Se₃ by over half.", "We haven't compared a gradient at Pt with measurement, so the known error doesn't cover it."], "caution": "Some of these results are doubtful; see the notes after them.", "structure": {"cell": {"a": 5.921, "c": 8.332}, "sites": [["Y", "4d", 0, 0.5, 0.25], ["Pd", "8h", 0.2595, 0.2595, 0], ["Pt", "4e", 0, 0, 0.2506], ["B", "2a", 0, 0, 0]], "relaxed_in": "r²SCAN", "starting_structure": "a calculated one from the Alexandria database"}, "values": {"sites": {"Y": {"Vzz_1e21_V_per_m2": 3.18, "asymmetry": 0.0}, "Pd": {"Vzz_1e21_V_per_m2": -6.51, "asymmetry": 0.93, "isotope": "105Pd", "quadrupole_coupling_size_MHz": 104, "highest_NQR_line_MHz": 27.8}, "Pt": {"Vzz_1e21_V_per_m2": -15.8, "asymmetry": 0.0, "Vzz_axis": "along c (towards a neighbouring B)"}, "B": {"Vzz_1e21_V_per_m2": -0.94, "asymmetry": 0.0, "isotope": "11B", "quadrupole_coupling_size_MHz": 0.919, "highest_NQR_line_MHz": 0.459}}}, "ground_state": {"method": "r²SCAN", "program": "our DFT code", "energy_above_hull_meV_per_atom": 0, "magnetic_order": "none"}, "notes_on_the_results": {"notes": ["By Löwdin's projections in our DFT code, Pt's d orbitals hold 8.98 electrons, and dxy + dx²−y² − (dxz + dyz)/2 − dz² is +0.20, with z along the axis of Vzz. These counts move charge from anions to cations, so they compare only between sites with like neighbours, and to about 0.03 electron. A positive imbalance makes Vzz more positive, but uneven p orbitals, which aren't counted, often outweigh it.", "The gradient at Pd and Pt is what is left of large parts that cancel. In our repeats of gradients over 0.3 × 10²¹ V/m² that passed our other checks, our DFT code's and VASP's sizes differed by over a quarter at 3 of 36 sites of Pd.", "At Y, Pd and B, a coarser mesh of k-points may change the gradient by up to a quarter, or by 0.04 × 10²¹ V/m² where it is small.", "Where the asymmetry is near 1, Vzz's sign and axis say little."]}, "run_times": {"this_property": ["Our DFT code, r²SCAN single point with electric field gradients (9 atoms, 14×14×14 k-mesh): 49 s on 4 vCPUs (Intel Xeon).", "Our DFT code, r²SCAN single point with electric field gradients on a coarser k-mesh as a check (9 atoms, 11×11×11 k-mesh): 56 s on 4 vCPUs (Intel Xeon).", "Our DFT code, r²SCAN single point (9 atoms, 600 k-points): 22 s on 4 vCPUs (AMD EPYC).", "Together these used 8.5 vCPU-minutes."]}}